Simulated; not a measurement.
{"formula": "InAlN2", "space_group": "I-42d", "property": "second-order optical susceptibility", "method": {"name": "r²SCAN perturbation theory to third order, for the electrons at low frequency with the ions held", "program": "The DFT code, with our own scripts for the figures over directions", "known_error": "In our tests on 17 crystals with gaps over 1.5 eV in r²SCAN, a main entry was typically 15% from the one measured with infrared light and at worst 3 times it, in NaNO₂, and small entries were far rougher."}, "notes": ["The response has local fields but no excitons, and keeps r²SCAN's own gap, which is about 1.8 eV on its k-mesh, though a mesh can miss the band edges.", "d is half of χ⁽²⁾, in Voigt's notation with x, y and z along a, b and c. Symmetry, and Kleinman's at low frequency, gives the entries that aren't listed, and all change sign in the inverted crystal.", "A powder's d is Kurtz and Perry's root mean square over orientations, which ignores phase matching. The largest d is a size, without its sign.", "A direction in square brackets is a lattice vector's.", "The remaining notes are on the crystal's structure and ground state.", "The gap in r²SCAN is typically 20 to 30% too narrow, by our tests."], "structure": {"cell": {"a": 4.707, "c": 9.184}, "sites": [["In", "4a", 0, 0, 0], ["Al", "4b", 0, 0, 0.5], ["N", "8d", 0.2985, 0.25, 0.125]], "relaxed_in": "r²SCAN", "starting_structure": "a calculated one from the Alexandria database"}, "values": {"powder_d_pm_per_V": 1.2, "largest_d_with_pump_and_harmonic_polarised_alike_pm_per_V": 1.64, "light_polarised_for_that_d": "along [221]", "d_pm_per_V": {"d14": 1.42}, "refractive_indices_for_light_polarised": {"across c": 2.378, "along c": 2.346}, "miller_ratio_pm_per_V": 0.012}, "ground_state": {"method": "r²SCAN", "program": "dft", "energy_above_hull_meV_per_atom": 35, "magnetic_order": "none"}, "notes_on_the_results": {"notes": ["Miller's ratio is the powder's d over the cube of the mean linear susceptibility. The run bounds its own numerical error at 0.01 pm/V in an entry of d.", "The remaining notes are on the crystal's structure and ground state.", "Another structure of this formula, one from the Materials Project in space group Pna2_1, lies 22 meV per atom below the crystal."]}, "run_times": {"this_property": ["r²SCAN DFPT Raman tensors and χ⁽²⁾ with their ground state (8 atoms, 5×5×5 k-mesh, 9×9×9 k-mesh for the density and further k-points of its own for the field's response): 98 s on 16 vCPUs (AMD EPYC)."]}}